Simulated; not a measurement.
{"formula": "Fe7Ga", "space_group": "I4/mmm", "property": "relaxed structure and formation energy", "method": {"name": "r²SCAN", "program": "dft", "known_error": "On magnetic metals in our tests, it missed measured formation enthalpies by 0.08 eV per atom and volumes by 2% on average. Its competing phases and elements may have used one too. Put on one zero, their energies agreed within 0.13 meV per atom in nine of ten, but about one magnetic run in fifty ended in another state."}, "notes": ["A learned potential took the relaxation's first steps, and DFT finished it. No distortion of lower symmetry was looked for, except any that an order of spins or orbitals brings, so the crystal may be unstable against one.", "The hull is built from a list of measured and predicted phases of these elements, in the same method. Most of those were relaxed by a learned potential and then loosely by DFT, which in a few left the potential's cell as it was.", "In our tests the cohesive energies of 22 transition metals missed by 0.4 eV per atom on average, and a compound carries its elements' errors in proportion.", "The states at the Fermi level are averaged over about 0.1 eV.", "A label such as Fe1 counts that element's sites, in the structure's order.", "The formation energy is relative to ferromagnetic bcc Fe and α-Ga.", "Our list of phases has no other structure of this formula, so none was compared.", "r²SCAN puts the magnetic metals Cr, Fe and Co too low in energy beside many of their compounds, so one that has been made can seem unstable, most of all where that element is among its competing phases. In our tests, the formation energies of CoSb, Co₂P, Zr₂Co, HfCo₂, FeGe, FeSi and Cr₃Si lay about 0.1 to 0.2 eV per atom above measured ones, but those of Pt's alloys with Cr or Fe (CrPt₃, FePt, FePt₃ and Fe₃Pt) lay about as far below.", "r²SCAN can give a metal moments that are too large, or that the real one lacks, and can choose the wrong order."], "values": {"formation_energy_eV_per_atom": -0.064, "energy_above_hull_meV_per_atom": 3, "cohesive_energy_eV_per_atom": 4.5, "band_gap_eV": 0.0, "states_at_fermi_level_per_eV_per_atom": 0.53, "unenhanced_sommerfeld_coefficient_mJ_per_K2_per_mol_of_atoms": 1.25, "density_g_per_cm3": 8.05, "volume_Å3_per_atom": 11.88, "magnetic_order": "ferromagnetic", "kind_of_order_is_decided_in_this_method": true, "net_moment_μB_per_formula_unit": 17.8, "dimensions_of_bonding": 3, "is_polar": false, "nearest_neighbours_Å": {"Fe–Fe": 2.46, "Fe–Ga": 2.51}, "neighbours": {"Fe1": "10 Fe (8 at 2.51 and 2 at 2.89 Å) and 4 Ga at 2.87 Å", "Fe2": "13 Fe (8 at 2.46 to 2.48 and 5 at 2.87 to 2.89 Å) and 1 Ga at 2.87 Å", "Fe3": "12 Fe at 2.46 to 2.95 Å and 2 Ga at 2.51 Å", "Ga": "14 Fe (8 at 2.51 and 6 at 2.87 Å)"}, "lowest_mixture_of_other_formulas": [{"formula": "Fe5Ga", "space_group": "C2/m", "share_of_atoms": 0.75, "formation_energy_eV_per_atom": -0.09, "structure_is_by_analogy": true}, {"formula": "Fe", "share_of_atoms": 0.25}], "energy_above_that_mixture_meV_per_atom": 3}, "structure": {"cell": {"a": 4.062, "c": 11.517}, "sites": [["Fe", "2a", 0, 0, 0], ["Fe", "4e", 0, 0, 0.2511], ["Fe", "8g", 0, 0.5, 0.1282], ["Ga", "2b", 0, 0, 0.5]], "relaxed_in": "r²SCAN", "before_relaxation": {"source": "a calculated one from the Alexandria database", "space_group": "I4/mmm", "cell": {"a": 4.069, "c": 11.477}, "sites": [["Fe", "2a", 0, 0, 0], ["Fe", "4e", 0, 0, 0.2513], ["Fe", "8g", 0, 0.5, 0.1285], ["Ga", "2b", 0, 0, 0.5]]}}, "notes_on_the_results": {"notes": ["The relaxed crystal is itself among the listed phases, one from Alexandria."]}, "run_times": {"relaxation_and_ground_state": ["The learned potential PET-OMat, first guess at the structure, which DFT may not use (8 atoms): 8 s on 4 vCPUs (AMD EPYC).", "r²SCAN single point, 18 runs: from 8 s (8 atoms, 512 k-points, light settings) to 58 s (16 atoms, 256 k-points, spin-polarised, light settings) on 4 vCPUs, summing to 7.9 min.", "r²SCAN single point, 7 runs (spin-polarised, light settings): from 7 s (16 atoms, 256 k-points) to 17 s (32 atoms, 128 k-points) on 16 vCPUs (AMD EPYC), summing to 70 s.", "r²SCAN relaxation, 4 runs (spin-polarised): from 16 s (8 atoms, 400 k-points, 6 steps) to 2.1 min (16 atoms, 200 k-points, 7 steps) on 4 vCPUs, summing to 4.0 min.", "r²SCAN single point (8 atoms, 512 k-points, spin-polarised, light settings): 94 s on 4 vCPUs (AMD EPYC 9R45).", "r²SCAN single point with band energies (8 atoms, 864 k-points, bands at 187 k-points, spin-polarised): 19 s on 4 vCPUs (AMD EPYC 9R05).", "Together these used 75 vCPU-minutes."]}}